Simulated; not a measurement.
{"formula": "NaLiPaS3", "space_group": "P2_1/m", "property": "refractive index and optical absorption", "method": {"name": "r²SCAN by independent particles, moved to HSE06's gap, without excitons, local fields, phonons or spin–orbit coupling", "program": "dft", "known_error": "We have no test on magnets, and in our tests on 54 other crystals with direct gaps over 1.2 eV, it missed the refractive index measured below the gap by 3% on average."}, "notes": ["Spin–orbit coupling, which is left out, splits a partly filled f shell, and may change the gap and this spectrum markedly.", "The onsets share the error of HSE06's gap. We have no test on such magnets, and in our tests on four magnetic dioxides of actinides HSE06 missed the measured gap by 0.3 eV on average.", "The remaining notes are on the crystal's structure and ground state.", "Few compounds of Pa have been made, so a missing competing phase is likelier than usual.", "A partly filled 5f shell has several states in r²SCAN, and a calculation can end in one that is up to 0.1 eV per atom above the lowest, with another gap and another ranking of the magnetic orders.", "r²SCAN puts the filled 5f levels of protactinium too high and the empty ones too low, so the real gap may be much wider than r²SCAN's.", "With spin–orbit coupling a gap in r²SCAN is usually too narrow, so it needn't be nearer the real one than the gap without.", "r²SCAN can choose the wrong magnetic order, or give one to a crystal that really has none."], "caution": "Some of these results are doubtful; see the notes after them.", "structure": {"cell": {"a": 6.94, "b": 4.089, "c": 9.585, "beta": 93.3}, "sites": [["Na", "2e", 0.0937, 0.25, 0.1812], ["Li", "2e", 0.8066, 0.25, 0.4704], ["Pa", "2e", 0.3998, 0.25, 0.8136], ["S", "2e", 0.0739, 0.25, 0.6616], ["S", "2e", 0.457, 0.25, 0.3312], ["S", "2e", 0.7269, 0.25, 0.008]], "relaxed_in": "r²SCAN", "starting_structure": "a calculated one from the Alexandria database"}, "values": {"refractive_index_at_long_wavelengths": 2.19, "electronic_permittivity": 4.79, "refractive_index_at_589_nm": 2.44, "refractive_index_at_589_nm_by_polarisation": {"at 29° from a": 2.25, "at 32° from c": 2.5, "along b": 2.55}, "birefringence_at_long_wavelengths": 0.162, "birefringence_at_589_nm": 0.295, "abbe_number": null, "onset_of_direct_absorption_at_1_per_μm_eV": 2.14, "onset_above_band_gap_eV": 0.06, "onset_of_direct_absorption_at_10_per_μm_eV": 2.32, "direct_absorption_at_589_nm_per_μm": 0.55, "efficiency_of_an_ideal_solar_cell_0.5_μm_thick_by_direct_absorption_percent": 18.0}, "ground_state": {"method": "r²SCAN", "program": "dft", "energy_above_hull_meV_per_atom": 30, "magnetic_order": "antiferromagnetic"}, "notes_on_the_results": {"notes": ["Every transition is moved up by 1.45 eV, which makes the least direct gap 2.09 eV, as in HSE06. That is also its band gap, to within 0.02 eV.", "The transition across r²SCAN's least direct gap is forbidden or nearly so: its Kane energy 2|p|²/m is under 0.01 eV. No transition at that point up to 3.0 eV higher has a mean Kane energy of 1 eV.", "The polarisations' onsets lie close together: their spread, from where one reaches 1 per μm to where all do, is 0.08 eV.", "Up to 9 eV, the mean ε₂, smoothed by 0.1 eV, has peaks of 1.3 at 2.3 eV, 0.35 at 3.7 eV and 5.9 at 5.4 eV.", "Light of 589 nm lies above the direct gap, so the index there is the real part of a complex one, which we haven't tested and which can change fast with the wavelength. The mean index doesn't rise from 656 nm to 486, where it is 2.31 and 2.16, so it has no Abbe number.", "Sunlight (AM1.5G) offers 12.9 mA/cm² above the band gap of 2.08 eV, of which a film 500 nm thick on a mirror, with no reflection at its front, absorbs 11.0. With only the radiative loss of a perfect absorber with that gap, a film's efficiency would be 18.0%. That is as uncertain as the absorption near the edge.", "The shift exceeds the gap that it corrects, so the strength of the absorption near the edge is uncertain. Where that absorption is strong, the index is uncertain too, even at long wavelengths. In a magnet one shift for all transitions is crude, and those within an ion's own shell, which colour many such crystals, are missing. With Pa, spin–orbit coupling could lower the edge by anything from almost nothing to about 1.2 eV, and no value from this spectrum is corrected for that. If p, d or f levels of Pa form a band edge, spin–orbit coupling mixes them, which can brighten a weak or forbidden transition, though not one that parity forbids. r²SCAN misplaces the f levels of Pa, so the transitions from or to them are unreliable.", "The remaining notes are on the crystal's structure and ground state.", "The crystal's relaxation moved far from the starting structure.", "The ground state's moments on protactinium are the spins alone, without the orbital moments that spin–orbit coupling brings. The real moments on protactinium, and their order, may be quite different, or they may vanish."]}, "run_times": {"this_property": ["HSE06 single point with band energies, 2 runs (24 atoms, 12 k-points, bands at 6 k-points, spin-polarised): 14 to 15 min each on 16 vCPUs (Intel Xeon).", "PBEsol+U single point, 2 runs (24 atoms, 6 k-points, spin-polarised): 25 s to 4.5 min each on 4 vCPUs (Intel Xeon).", "PBEsol+U search for the lowest filling of the orbitals (24 atoms, 6 k-points, spin-polarised, light settings): 4.3 min on 4 vCPUs (Intel Xeon).", "r²SCAN single point with independent-particle optics, 2 runs (24 atoms, 72 k-points, spin-polarised): 2.0 min (1 k-point for the optics, 83 empty bands) and 52 min (149 empty bands, k·p interpolation between the k-points) on 16 vCPUs (Intel Xeon).", "Together these used 23 vCPU-hours."]}}